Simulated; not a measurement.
{"formula": "BiPd2O4", "space_group": "I4_1/a", "property": "Bader charges", "method": {"name": "r²SCAN, with Bader's analysis of the density", "program": "our DFT code", "known_error": "In our tests on over 100 crystals, our DFT code's and VASP's mean charges of an element differed by 0.01 e in the median, and by about 0.3 e at most, in perchlorates, where our DFT code's match a calculation with all the electrons."}, "notes": ["A Bader charge is not an oxidation state: in a salt it's usually smaller, and in an alloy it also counts how the atoms share the space.", "Our own script averages the atoms' charges, and gives any maximum of the density on a bond between two like atoms of a non-metal or metalloid to those atoms.", "Electrons between the atoms, as in an electride, count as an atom's unless the density has a maximum there.", "The values leave out spin–orbit coupling."], "values": {"mean_charges_e": {"Bi": 2.07, "Pd": 0.99, "O": -1.01}, "mean_basin_volumes_Å3": {"Bi": 15.8, "Pd": 13.8, "O": 10.9}}, "structure": {"origin_choice": 2, "cell": {"a": 5.879, "c": 10.078}, "sites": [["Bi", "4a", 0, 0.25, 0.125], ["Pd", "8d", 0, 0, 0.5], ["O", "16f", 0.156, 0.0508, 0.3244]], "relaxed_in": "r²SCAN", "starting_structure": "a calculated one from the Open Quantum Materials Database"}, "ground_state": {"method": "r²SCAN", "program": "our DFT code", "energy_above_hull_meV_per_atom": 0, "magnetic_order": "none"}, "run_times": {"this_property": ["Our DFT code, r²SCAN single point with Bader charges (14 atoms, 576 k-points): 11 s on 16 vCPUs (AMD EPYC)."]}}